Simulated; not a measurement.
{"material": "amorphous SiO₂/largely crystalline HfO₂ with an oxide layer of 50% Al and 50% Po", "family": "dipole layers between amorphous silica and largely crystalline hafnia", "design": {"dopant": "Al", "codopant": "Po", "share": 50}, "added_cations_1e14_per_cm2": {"Al": 3.63, "Po": 3.63}, "method": "Learned potentials made this structure. NEP89 quenched the two films, and PET-MAD relaxed them, and then, with every mass set to 25 u, melted the middle of the stack at 5000 K, held it at 3200 K for 4.5 ps, cooled it to 1400 K in 9 ps and then to 100 K, and relaxed it. r²SCAN at 500 eV (PAW, Γ point, dipole correction) then relaxed it for up to 12 steps, towards 0.12 eV/Å. Atoms tagged 0 stayed where the potentials put them, and those tagged 2 moved as one body. The undoped stacks' and crystalline oxides' values were calculated beforehand in the DFT code, with the same PAW files. A threshold shift is the vacuum step of a blank, which is the same stack with a layer of HfO₂, less this stack's.", "check_against_measurements": "This method missed its check: for six elements, differences between mean shifts were 0.32 V off, where 0.25 was allowed and predicting no change gives 0.44. That supports a large change's direction, and not its size. The other quantities are unchecked. Measured with Al alone, in other stacks: +40 mV for each 10¹⁴/cm² (Suarez-Segovia et al., IEEE Electron Device Letters), and +0.12 V for 0.56 nm of its oxide (Zheng et al., IEEE Transactions on Electron Devices, 2022). No measured shift was compared for Po.", "limits": "There is no silicon channel, gate metal or fixed charge, and the layer was put at the interface by hand. The potentials have no explicit long-range electrostatics. PET-MAD's energies favour large dipoles more than r²SCAN's do, so it probably exaggerates differences between layers. The slab's free faces can set its gap. The melt's height is fixed by an assumed volume for each oxide, which the added thickness mostly repeats.", "note": "This is one small glass. Its step scatters from glass to glass by 0.6 to 1.2 V, depending on the layer, so only the mean of many is a prediction. A state's shares are as the DFT code divides it among the atoms, and another division would give other shares.", "zero_of_the_shifts": "The blank only adds HfO₂ to HfO₂, which should shift nothing, yet its vacuum step lies 0.26 ± 0.05 V from that of the stack with no layer, for an unknown cause. So the zero of these shifts is unsure by about that much, and those from the blank were mostly more negative than the measured ones.", "threshold_shift_of_all_cells_V": {"mean": -0.625, "standard_error": 0.078, "cells": 123, "mean_from_the_stack_with_no_layer": -0.358}, "r2SCAN": {"vacuum_step_hafnia_less_silica_eV": -1.514, "slab_gap_eV": 3.495, "highest_filled_state_shares": {"O": 0.94, "Si": 0.0, "Hf": 0.06, "Po": 0.0, "Al": 0.0}, "lowest_empty_state_shares": {"O": 0.48, "Si": 0.01, "Hf": 0.05, "Po": 0.45, "Al": 0.01}, "threshold_shift_V": 0.013, "largest_force_left_eV_per_angstrom": 0.284, "dopants": {"Al": {"effective_coordination_number": 4.25, "oxygen_bond_angstrom": 1.796, "share_of_its_oxygens_on_Si": 0.29, "share_of_its_oxygens_on_Hf": 0.59}, "Po": {"effective_coordination_number": 3.51, "oxygen_bond_angstrom": 2.07, "share_of_its_oxygens_on_Si": 0.14, "share_of_its_oxygens_on_Hf": 0.64}}, "Si_O_Si_bridges": 40, "oxygens_on_one_Si": 16, "O_O_bonds": 0}, "structure_from_the_learned_potentials": {"cell_angstrom": [10.5, 10.5, 29.0], "elements": "O Si O O O O Si O O O Si O O O Si O O Si O Si O Si O O O Si O Si Si O Si Si O O O O Si O O O O O Si O O O O O Si Si Si Si O O O O O O O O Si O O Si Si Si O O Si O Si O O Hf O Hf Hf Hf Hf O Hf O Hf Hf O O Hf O Hf O Hf O Hf O O Hf O O O Hf O Hf O O O O O O O O O O Hf O O O O O O O O O O O Hf Hf Hf O Hf O O Hf O O O O Hf O Hf O Hf O O O O O O Po O O Al Al O Al O Po O O O O Po O Al Po O O", "tags": "0101000010011010010001010111010000100011110111101101010110111110100100111122112212211212121122221111122122211221212221111222122111121211122221211111111111111111111111", "positions_angstrom": [[2.121, 7.28, 5.186], [6.459, 8.845, 9.902], [10.264, 1.556, 7.921], [4.338, 1.796, 14.39], [2.691, 8.242, 7.676], [8.355, 8.876, 6.741], [4.831, 10.38, 6.07], [0.05, 10.174, 5.96], [8.573, 0.623, 16.138], [6.27, 8.581, 8.308], [0.687, 0.964, 6.697], [2.359, 9.424, 10.792], [1.594, 2.502, 9.715], [10.127, 7.461, 5.557], [1.237, 8.334, 11.088], [0.096, 8.623, 7.973], [5.405, 4.219, 6.336], [4.646, 5.251, 10.016], [1.073, 3.748, 7.526], [0.381, 2.865, 8.68], [3.674, 9.359, 5.491], [8.756, 3.637, 10.77], [3.021, 3.514, 5.663], [7.09, 7.55, 10.655], [0.8, 4.905, 5.202], [2.086, 3.693, 16.235], [6.519, 1.585, 19.326], [2.408, 10.2, 17.142], [0.868, 6.426, 5.77], [3.793, 0.078, 12.597], [1.425, 3.586, 5.951], [3.498, 0.993, 8.292], [4.831, 1.484, 5.596], [4.603, 10.494, 7.662], [7.462, 10.117, 10.084], [6.742, 6.724, 6.579], [9.913, 8.779, 6.511], [4.023, 2.496, 7.894], [3.664, 0.847, 9.894], [3.524, 6.363, 10.444], [8.736, 0.432, 12.298], [6.15, 0.866, 11.932], [6.857, 8.356, 6.823], [3.881, 3.828, 10.178], [1.788, 7.295, 12.205], [9.828, 3.63, 9.565], [5.715, 5.374, 11.203], [1.055, 6.288, 7.388], [2.577, 5.95, 11.721], [7.18, 6.06, 11.32], [1.317, 7.613, 8.278], [10.003, 9.994, 12.773], [0.813, 2.128, 5.548], [10.354, 8.988, 11.551], [2.126, 0.716, 7.44], [1.628, 2.639, 15.107], [2.619, 2.552, 12.161], [6.137, 9.443, 5.827], [7.912, 2.254, 10.557], [1.115, 7.34, 9.83], [3.792, 10.158, 10.993], [9.237, 3.679, 12.328], [1.503, 5.206, 16.022], [5.452, 5.758, 6.949], [7.548, 0.808, 11.189], [3.242, 7.932, 6.158], [4.287, 6.706, 6.342], [5.007, 9.154, 10.602], [4.372, 2.923, 6.351], [5.309, 5.519, 8.556], [2.452, 3.35, 10.786], [8.072, 5.059, 10.408], [2.61, 1.056, 18.08], [9.673, 8.668, 19.748], [2.565, 3.415, 21.793], [4.315, 4.829, 22.279], [5.821, 8.836, 16.19], [9.593, 3.547, 19.64], [4.315, 10.076, 22.292], [6.069, 5.941, 21.998], [6.043, 8.639, 19.661], [9.564, 3.412, 21.797], [0.815, 4.827, 22.279], [2.392, 8.045, 19.769], [4.011, 10.076, 16.668], [2.565, 0.689, 21.996], [9.824, 9.188, 16.12], [4.314, 8.703, 23.764], [4.694, 0.828, 18.419], [7.811, 3.454, 23.751], [2.367, 1.431, 13.663], [5.679, 7.363, 17.944], [9.566, 2.161, 23.381], [2.564, 8.663, 21.809], [4.311, 3.457, 23.75], [0.816, 10.075, 22.292], [9.518, 9.764, 18.088], [7.918, 7.369, 19.271], [4.404, 7.455, 20.042], [0.9, 5.736, 18.043], [4.146, 2.365, 19.594], [7.817, 4.827, 22.282], [0.814, 6.261, 23.81], [0.468, 2.004, 19.966], [4.316, 1.018, 23.809], [6.062, 3.417, 21.795], [6.062, 8.664, 21.809], [0.924, 4.583, 20.022], [5.804, 1.985, 16.97], [0.816, 1.017, 23.81], [0.818, 3.456, 23.749], [0.873, 9.579, 20.265], [2.565, 7.408, 23.388], [4.426, 4.798, 20.187], [7.82, 6.261, 23.812], [9.565, 0.684, 22.001], [6.067, 0.69, 21.998], [1.516, 3.607, 17.784], [2.249, 7.688, 14.88], [3.684, 3.733, 16.401], [2.289, 8.911, 18.083], [9.566, 5.939, 21.994], [9.563, 8.661, 21.807], [4.315, 6.262, 23.808], [5.962, 3.48, 19.708], [7.814, 10.075, 22.294], [6.065, 2.165, 23.379], [0.749, 0.485, 13.075], [2.132, 2.824, 19.616], [7.861, 9.839, 20.127], [0.095, 7.315, 16.544], [2.566, 2.166, 23.378], [4.527, 10.02, 20.012], [2.564, 5.941, 21.994], [9.639, 9.256, 14.147], [9.469, 5.118, 18.217], [7.992, 0.678, 18.196], [7.815, 1.016, 23.814], [9.567, 7.407, 23.388], [0.815, 8.702, 23.764], [6.067, 7.41, 23.39], [6.271, 9.906, 17.958], [7.81, 8.701, 23.765], [5.936, 4.906, 18.182], [7.779, 4.334, 20.218], [6.794, 1.808, 14.275], [1.666, 4.715, 11.255], [3.904, 7.626, 13.801], [7.69, 6.016, 12.832], [0.523, 7.173, 19.461], [8.988, 5.038, 13.505], [0.888, 6.573, 15.077], [1.186, 10.208, 16.085], [5.458, 0.622, 13.496], [3.469, 5.682, 13.08], [8.788, 2.002, 14.525], [7.814, 8.245, 16.341], [5.72, 9.668, 14.434], [10.348, 5.97, 13.898], [8.438, 3.976, 14.938], [5.448, 3.201, 15.467], [2.806, 6.261, 18.493], [4.537, 6.057, 18.887], [7.606, 6.275, 17.572], [8.821, 2.404, 18.274], [5.0, 7.138, 15.401]]}, "structure_after_r2SCAN": {"cell_angstrom": [10.5, 10.5, 29.0], "elements": "O Si O O O O Si O O O Si O O O Si O O Si O Si O Si O O O Si O Si Si O Si Si O O O O Si O O O O O Si O O O O O Si Si Si Si O O O O O O O O Si O O Si Si Si O O Si O Si O O Hf O Hf Hf Hf Hf O Hf O Hf Hf O O Hf O Hf O Hf O Hf O O Hf O O O Hf O Hf O O O O O O O O O O Hf O O O O O O O O O O O Hf Hf Hf O Hf O O Hf O O O O Hf O Hf O Hf O O O O O O Po O O Al Al O Al O Po O O O O Po O Al Po O O", "tags": "0101000010011010010001010111010000100011110111101101010110111110100100111122112212211212121122221111122122211221212221111222122111121211122221211111111111111111111111", "positions_angstrom": [[2.121, 7.28, 5.186], [6.459, 8.904, 9.877], [10.264, 1.556, 7.921], [4.391, 1.825, 14.317], [2.691, 8.242, 7.676], [8.355, 8.876, 6.741], [4.831, 10.38, 6.07], [0.05, 10.174, 5.96], [8.75, 0.84, 15.95], [6.27, 8.581, 8.308], [0.687, 0.964, 6.697], [2.407, 9.336, 10.785], [1.573, 2.512, 9.74], [10.127, 7.461, 5.557], [1.224, 8.31, 11.058], [0.096, 8.623, 7.973], [5.405, 4.219, 6.336], [4.622, 5.255, 10.003], [1.073, 3.748, 7.526], [0.381, 2.865, 8.68], [3.674, 9.359, 5.491], [8.745, 3.737, 10.72], [3.021, 3.514, 5.663], [7.117, 7.643, 10.661], [0.8, 4.905, 5.202], [2.273, 4.024, 16.027], [6.858, 1.96, 19.039], [2.802, 10.582, 16.795], [0.868, 6.426, 5.77], [3.798, 0.02, 12.6], [1.425, 3.586, 5.951], [3.498, 0.993, 8.292], [4.831, 1.484, 5.596], [4.603, 10.494, 7.662], [7.425, 10.215, 9.988], [6.742, 6.724, 6.579], [9.913, 8.779, 6.511], [4.023, 2.496, 7.894], [3.63, 0.835, 9.893], [3.493, 6.355, 10.453], [8.696, 0.538, 12.156], [6.07, 0.976, 11.78], [6.857, 8.356, 6.823], [3.881, 3.829, 10.18], [1.692, 7.249, 12.188], [9.825, 3.674, 9.534], [5.716, 5.428, 11.171], [1.055, 6.288, 7.388], [2.565, 5.94, 11.746], [7.161, 6.148, 11.293], [1.317, 7.613, 8.278], [10.031, 10.182, 12.579], [0.813, 2.128, 5.548], [10.386, 9.11, 11.422], [2.126, 0.716, 7.44], [1.711, 2.95, 14.973], [2.715, 2.484, 12.162], [6.137, 9.443, 5.827], [7.853, 2.388, 10.501], [1.084, 7.307, 9.816], [3.787, 10.151, 10.989], [9.199, 3.795, 12.296], [1.661, 5.522, 15.826], [5.452, 5.758, 6.949], [7.486, 0.919, 11.074], [3.242, 7.932, 6.158], [4.287, 6.706, 6.342], [5.02, 9.166, 10.603], [4.372, 2.923, 6.351], [5.309, 5.519, 8.556], [2.474, 3.307, 10.831], [8.095, 5.179, 10.388], [3.031, 1.463, 17.662], [10.025, 9.014, 19.557], [2.889, 3.799, 21.583], [4.64, 5.213, 22.069], [6.019, 9.0, 16.031], [9.97, 3.856, 19.453], [4.639, 10.46, 22.083], [6.394, 6.325, 21.789], [6.358, 8.977, 19.456], [9.888, 3.795, 21.587], [1.139, 5.21, 22.069], [2.742, 8.537, 19.5], [4.415, 10.259, 16.524], [2.889, 1.073, 21.787], [9.799, 9.33, 15.928], [4.638, 9.086, 23.554], [5.042, 1.169, 18.153], [8.136, 3.838, 23.542], [2.332, 1.432, 13.776], [5.982, 7.682, 17.794], [9.89, 2.544, 23.171], [2.889, 9.047, 21.599], [4.636, 3.841, 23.54], [1.14, 10.459, 22.083], [9.854, 10.034, 17.846], [8.257, 7.69, 19.107], [4.714, 7.795, 19.882], [1.244, 6.112, 17.864], [4.494, 2.642, 19.431], [8.141, 5.211, 22.073], [1.139, 6.645, 23.6], [0.941, 2.414, 19.843], [4.64, 1.402, 23.6], [6.387, 3.801, 21.585], [6.387, 9.048, 21.6], [1.246, 5.002, 19.823], [5.984, 2.416, 16.72], [1.14, 1.401, 23.601], [1.142, 3.839, 23.54], [1.193, 9.98, 20.047], [2.89, 7.792, 23.178], [4.658, 5.108, 19.941], [8.145, 6.645, 23.603], [9.889, 1.068, 21.792], [6.392, 1.073, 21.789], [1.852, 4.003, 17.629], [2.355, 7.938, 14.669], [3.874, 4.133, 16.032], [2.422, 9.375, 17.782], [9.891, 6.323, 21.785], [9.888, 9.044, 21.598], [4.64, 6.646, 23.598], [6.267, 3.803, 19.526], [8.138, 10.458, 22.085], [6.39, 2.549, 23.17], [0.681, 0.762, 12.889], [2.555, 3.294, 19.474], [8.199, 10.208, 19.904], [0.281, 7.613, 16.388], [2.89, 2.549, 23.169], [4.798, 10.326, 19.751], [2.888, 6.325, 21.784], [9.762, 9.424, 13.965], [9.785, 5.439, 18.036], [8.348, 0.977, 18.038], [8.14, 1.4, 23.604], [9.891, 7.791, 23.178], [1.14, 9.086, 23.554], [6.391, 7.794, 23.18], [6.623, 10.211, 17.738], [8.135, 9.085, 23.556], [6.263, 5.249, 18.034], [8.113, 4.65, 19.982], [6.873, 1.858, 14.071], [1.685, 4.669, 11.328], [4.041, 7.702, 13.692], [7.613, 6.1, 12.828], [0.897, 7.572, 19.264], [8.948, 5.174, 13.48], [0.971, 6.833, 14.879], [1.855, 10.682, 15.49], [5.453, 0.661, 13.364], [3.496, 5.748, 13.091], [8.831, 2.152, 14.306], [8.041, 8.449, 16.129], [5.869, 9.683, 14.204], [10.248, 6.157, 13.932], [8.388, 4.071, 14.853], [5.515, 3.368, 15.078], [3.137, 6.712, 18.23], [4.838, 6.426, 18.696], [7.963, 6.47, 17.499], [9.312, 2.628, 18.105], [5.097, 7.293, 15.339]]}, "run_times": ["melt and quench of 2 cells with the learned potential PET-MAD, 64 runs (166 atoms): 2,505 to 5,119 s each on 4 vCPUs (AMD EPYC, Intel Xeon).", "r²SCAN relaxation, 127 runs (166 atoms): 404 to 3,787 s each on 16 vCPUs (AMD EPYC, Intel Xeon).", "HSE06 single point, 4 runs (166 atoms): 652 to 1,815 s each on 16 vCPUs (AMD EPYC, Intel Xeon)."]}